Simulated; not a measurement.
{"formula": "NaLiIn2Te4", "space_group": "I-4", "property": "spin–orbit splittings at the band edges", "method": {"name": "r²SCAN with spin–orbit coupling", "program": "dft", "known_error": "In our tests on 11 semiconductors with no atom heavier than tellurium, r²SCAN's split-off energies were typically 5% under the measured ones (in Carrier and Wei, arXiv:cond-mat/0403409), while its gaps are usually too narrow, and its spin splittings have had only one test against measurement (Sakano et al., arXiv:1205.3005)."}, "notes": ["The bands, and so the gap, were made self-consistent with spin–orbit coupling, with no atom moved.", "Coordinates of k are in the reciprocal axes of the conventional cell.", "The remaining notes are on the crystal's structure and ground state.", "The gap in r²SCAN+rVV10 is typically 20 to 30% too narrow, by our tests.", "With spin–orbit coupling a gap in r²SCAN+rVV10 is usually too narrow, so it needn't be nearer the real one than the gap without."], "values": {"r²SCAN_gap_without_the_coupling_eV": 1.88, "r²SCAN_gap_with_the_coupling_eV": 1.65, "valence_top_at": "near k = (0.01, 0.01, 0)", "conduction_bottom_at": "Γ", "valence_split_off_energy_eV": 0.79, "valence_spin_splitting_meV": 5, "valence_spin_splitting_coefficient_α_eV_Å": 0.17, "conduction_spin_splitting_meV": 0, "conduction_spin_splitting_coefficient_α_eV_Å": "under 0.05"}, "structure": {"cell": {"a": 6.772, "c": 12.32}, "sites": [["Na", "2a", 0, 0, 0], ["Li", "2c", 0, 0.5, 0.25], ["In", "2b", 0, 0, 0.5], ["In", "2d", 0, 0.5, 0.75], ["Te", "8g", 0.2365, 0.2368, 0.3678]], "relaxed_in": "r²SCAN+rVV10", "starting_structure": "a calculated one from the Open Quantum Materials Database"}, "ground_state": {"method": "r²SCAN+rVV10", "program": "dft", "energy_above_hull_meV_per_atom": 25, "magnetic_order": "none"}, "notes_on_the_results": {"notes": ["Without the coupling, the valence edge at Γ has three levels within 149 meV. With it, the second pair of levels there lies 109 meV lower than the first, and the third 857 meV lower. That fits one threefold level which the crystal field has split, with a split-off energy of 794 meV, though the levels' orbitals weren't examined.", "Without the coupling, the conduction edge isn't a threefold level that lies clear of the other bands, so it gets no split-off energy.", "Spins at the valence edge: the band's two branches lie 4.7 meV apart. The edge lies 0.014 Å⁻¹ from Γ, where time reversal makes them meet, and 1.0 meV higher than the band there. Near Γ they part by 2αk, with a linear coefficient α of 0.17 eV Å across [0 0 1] and next to nothing along it. The spins turn the opposite way to k as k goes round the point, in Dresselhaus's pattern. Their component along any one axis makes up at most 50% of their squared length, with each direction of k weighted by its splitting squared. Rashba's pattern makes up 0% of the spins' squared length, with the same weights.", "Spins at the conduction edge: the band's two branches lie within 1 meV of each other. Near Γ they have no splitting that is linear in k, or one with a coefficient under 0.05 eV Å. The fit gives about 0.035, which is too small to be resolved here."]}, "run_times": {"this_property": ["r²SCAN single point, 2 runs (8 atoms): 4 s (32 k-points) and 8 s (128 k-points) on 4 vCPUs (AMD EPYC).", "r²SCAN single point with band energies, 2 runs (8 atoms, 32 k-points): 10 s (bands at 3 k-points) and 11 s (bands at 49 k-points) on 4 vCPUs.", "r²SCAN+SOC single point with band energies (8 atoms, 32 k-points, with a search for the band edges over many further k-points): 29 s on 16 vCPUs (Intel Xeon).", "Together these used 9.9 vCPU-minutes."]}}